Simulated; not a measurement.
{"formula": "Sc2Ag2Ga3", "space_group": "Cmcm", "property": "relaxed structure and formation energy", "method": {"name": "r²SCAN", "program": "dft", "known_error": "On alloys and other crystals with few anions or none in our tests, it missed measured formation enthalpies by 0.05 eV per atom and volumes by 1.5% on average. Its competing phases and elements may have used any of our builds. Put on one zero, their energies agreed within 0.13 meV per atom in nine of ten, but about one magnetic run in fifty ended in another state."}, "notes": ["The hull is built from a list of measured and predicted phases of these elements, in the same method. Most of those were relaxed by a learned potential and then loosely by DFT, which in a few left the potential's cell as it was.", "In our tests the cohesive energies of 22 transition metals missed by 0.4 eV per atom on average, and a compound carries its elements' errors in proportion.", "The states at the Fermi level are averaged over about 0.1 eV.", "A label such as Sc1 counts that element's sites, in the structure's order.", "The formation energy is relative to hcp Sc (ferromagnetic in r²SCAN, unlike the real metal; the moments lower that metal by about 40 meV per Sc atom), fcc Ag and α-Ga.", "Our list of phases has no other structure of this formula, so none was compared."], "structure": {"cell": {"a": 3.937, "b": 18.387, "c": 7.21}, "sites": [["Sc", "4c", 0, 0.0537, 0.25], ["Sc", "4c", 0, 0.8486, 0.25], ["Ag", "8f", 0, 0.3155, 0.5536], ["Ga", "4c", 0, 0.2318, 0.25], ["Ga", "8f", 0, 0.4434, 0.079]], "relaxed_in": "r²SCAN", "before_relaxation": {"source": "a calculated one from the Alexandria database", "space_group": "Cmcm", "cell": {"a": 3.56, "b": 19.944, "c": 7.433}, "sites": [["Sc", "4c", 0, 0.0551, 0.25], ["Sc", "4c", 0, 0.8532, 0.25], ["Ag", "8f", 0, 0.3239, 0.5581], ["Ga", "4c", 0, 0.2426, 0.25], ["Ga", "8f", 0, 0.4459, 0.0771]]}}, "values": {"formation_energy_eV_per_atom": -0.394, "energy_above_hull_meV_per_atom": 86, "cohesive_energy_eV_per_atom": 3.58, "band_gap_eV": 0.0, "states_at_fermi_level_per_eV_per_atom": 0.57, "unenhanced_sommerfeld_coefficient_mJ_per_K2_per_mol_of_atoms": 1.35, "density_g_per_cm3": 6.55, "volume_Å3_per_atom": 18.64, "magnetic_order": "none", "dimensions_of_bonding": 3, "is_polar": false, "nearest_neighbours_Å": {"Ga–Ga": 2.37, "Ag–Ga": 2.54, "Sc–Ga": 2.9}, "neighbours": {"Sc1": "9 Ga (8 at 3.08 and 1 at 3.27 Å) and 4 Ag at 3.42 Å", "Sc2": "6 Ga (4 at 2.90 and 2 at 2.91 Å) and 6 Ag (4 at 3.01 and 2 at 3.33 Å)", "Ag": "4 Ga (1 at 2.54, 2 at 2.58 and 1 at 2.68 Å), 1 Ag at 2.83 Å and 5 Sc (2 at 3.01, 1 at 3.33 and 2 at 3.42 Å) [2 more Ag at 3.20 Å]", "Ga1": "6 Ag (4 at 2.58 and 2 at 2.68 Å) and 3 Sc (2 at 2.91 and 1 at 3.27 Å)", "Ga2": "2 Ga at 2.37 and 2.47 Å, 1 Ag at 2.54 Å and 6 Sc (2 at 2.90 and 4 at 3.08 Å)"}, "shortest_distances_of_other_pairs_Å": {"Sc–Sc": 3.77}, "lowest_mixture_of_other_formulas": [{"formula": "Sc2AgGa3", "space_group": "P3m1", "share_of_atoms": 0.857, "formation_energy_eV_per_atom": -0.56, "structure_is_by_analogy": true}, {"formula": "Ag", "share_of_atoms": 0.143}], "energy_above_that_mixture_meV_per_atom": 86}, "notes_on_the_results": {"notes": ["DFT reaches this structure both by itself and after a learned potential has taken the relaxation's first steps. No distortion of lower symmetry was looked for, except any that an order of spins or orbitals brings, so the crystal may be unstable against one.", "No lower state came from starting with parallel or opposed spins."]}, "run_times": {"relaxation_and_ground_state": ["The learned potential PET-MAD, first guess at the structure, which DFT may not use (14 atoms): 11 s on 4 vCPUs (Intel Xeon).", "r²SCAN single point, 9 runs (14 atoms): from 12 s (120 k-points, light settings) to 51 s (120 k-points, spin-polarised, light settings) on 4 vCPUs (Intel Xeon), summing to 4.3 min.", "r²SCAN single point, 3 runs: from 19 s (14 atoms, 360 k-points) to 36 s (28 atoms, 60 k-points, spin-polarised, light settings) on 16 vCPUs (Intel Xeon), summing to 86 s.", "r²SCAN relaxation, 4 runs (14 atoms): from 8 s (60 k-points, 5 steps) to 36 s (360 k-points, 6 steps) on 16 vCPUs, summing to 74 s.", "r²SCAN single point with band energies (14 atoms, 200 k-points, bands at 168 k-points): 29 s on 16 vCPUs (AMD EPYC).", "Together these used 68 vCPU-minutes."]}}